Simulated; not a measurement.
{"formula": "MnGaIBr4", "space_group": "P-1", "property": "relaxed structure and formation energy", "method": {"name": "r²SCAN+U+rVV10 (U = 1.7 eV on Mn)", "program": "dft", "known_error": "On oxides and halides with a U in our tests, it missed measured formation enthalpies by 0.03 eV per atom and volumes by 2% on average. Its competing phases and elements may have used any of our builds. Put on one zero, their energies agreed within 0.13 meV per atom in nine of ten, but about one magnetic run in fifty ended in another state."}, "notes": ["A learned potential took the relaxation's first steps, and DFT finished it. No distortion of lower symmetry was looked for, except any that an order of spins or orbitals brings, so the crystal may be unstable against one.", "The values with spin–orbit coupling rest on a further run, with no atom moved and the spins started along c. All the others leave it out.", "The hull is built from a list of measured and predicted phases of these elements, in the same method. Most of those were relaxed by a learned potential and then loosely by DFT, which in a few left the potential's cell as it was.", "The energies of the metals with a U, and of O₂, F₂ and Cl₂, each have a shift that is fitted to measured formation enthalpies.", "A label such as Br1 counts that element's sites, in the structure's order.", "Our list of phases has no other structure of this formula, so none was compared.", "Its gap is called direct or indirect in the zone of the magnetic cell, which is twice as large as the crystal's primitive cell and folds its bands.", "In our tests on five chlorides and bromides, the gap in r²SCAN with a U was up to 1.5 eV too narrow.", "r²SCAN+U+rVV10 can choose the wrong magnetic order, or give one to a crystal that really has none."], "structure": {"cell": {"a": 7.045, "b": 7.196, "c": 10.104, "alpha": 77.46, "beta": 72.74, "gamma": 68.27}, "sites": [["Mn", "2i", 0.0502, 0.0473, 0.3034], ["Ga", "2i", 0.3594, 0.8493, 0.8655], ["I", "2i", 0.2424, 0.735, 0.4831], ["Br", "2i", 0.138, 0.661, 0.8829], ["Br", "2i", 0.1926, 0.1558, 0.7451], ["Br", "2i", 0.2997, 0.291, 0.2691], ["Br", "2i", 0.3738, 0.8222, 0.0984]], "relaxed_in": "r²SCAN+U+rVV10 (U = 1.7 eV on Mn)", "before_relaxation": {"source": "a calculated one from the Alexandria database", "space_group": "C2/m", "cell": {"a": 16.424, "b": 7.734, "c": 10.353, "beta": 98.81}, "sites": [["Mn", "4i", 0.093, 0, 0.1024], ["Ga", "4i", 0.3776, 0, 0.7245], ["I", "4i", 0.0604, 0, 0.8363], ["Br", "4i", 0.3257, 0, 0.5059], ["Br", "4i", 0.4827, 0, 0.2082], ["Br", "8j", 0.1876, 0.256, 0.1733]]}}, "values": {"formation_energy_eV_per_atom": -0.959, "energy_above_hull_meV_per_atom": 33, "band_gap_eV": 2.59, "gap_is_direct": false, "least_direct_gap_eV": 2.62, "density_g_per_cm3": 4.21, "volume_Å3_per_atom": 32.21, "magnetic_order": "antiferromagnetic", "kind_of_order_is_decided_in_this_method": true, "net_moment_μB_per_formula_unit": 0.0, "formation_energy_with_spin_orbit_eV_per_atom": -0.953, "band_gap_with_spin_orbit_eV": 2.51, "dimensions_of_bonding": 2, "is_polar": false, "nearest_neighbours_Å": {"Ga–Br": 2.34, "Mn–Br": 2.72, "Mn–I": 2.76}, "neighbours": {"Mn": "4 Br (1 at 2.72, 2 at 2.82 and 1 at 2.83 Å) and 2 I at 2.76 and 2.79 Å [MnBr₄I₂ octahedron, angles 82 to 100°]", "Ga": "4 Br (2 at 2.34, 1 at 2.35 and 1 at 2.37 Å) [GaBr₄ tetrahedron, angles 102 to 122°]", "I": "2 Mn at 2.76 and 2.79 Å (86° apart)", "Br1, Br2, Br3 and Br4": "1 Ga at 2.34 to 2.37 Å and 1 Mn at 2.72 to 2.83 Å (Ga–Br–Mn 86 to 124°)"}, "shortest_distances_of_other_pairs_Å": {"Mn–Ga": 3.55, "Mn–Mn": 3.78}, "lowest_mixture_of_other_formulas": [{"formula": "MnGa2Br8", "space_group": "C2/m", "share_of_atoms": 0.524, "formation_energy_eV_per_atom": -1.009, "structure_is_from": "OQMD"}, {"formula": "MnBr2", "space_group": "P-3m1", "share_of_atoms": 0.286, "formation_energy_eV_per_atom": -1.259, "structure_is_from": "the Materials Project"}, {"formula": "GaI3", "space_group": "P2_1/c", "share_of_atoms": 0.191, "formation_energy_eV_per_atom": -0.543, "structure_is_from": "the Materials Project"}], "energy_above_that_mixture_meV_per_atom": 33}, "notes_on_the_results": {"notes": ["The crystal's relaxation began in space group C2/m with 14 atoms in the primitive cell, and didn't keep that symmetry.", "Through its 2 I and 4 Br, Mn shares edges with 1 Mn and 1 Ga, and corners with 2 Ga. Through its 4 Br, Ga shares an edge with 1 Mn, and corners with 2 Mn.", "The strongest bonds, judged by their lengths, form layers, and the shortest contact between those is Br–Br at 3.60 Å.", "The formation energy is relative to Mn's fitted energy, α-Ga, solid I₂ and solid Br₂.", "Occupations of the d shells' natural orbitals, out of 1 for each spin, with U = 1.7 eV on Mn: Mn, majority 1.00 × 5 and minority 0.12, 0.08, 0.03, 0.02 × 2."]}, "run_times": {"relaxation_and_ground_state": ["The learned potential PET-OMat, first guess at the structure, which DFT may not use (14 atoms): 12 s on 4 vCPUs (AMD EPYC).", "r²SCAN+U+rVV10 single point, 30 runs (spin-polarised): from 9 s (14 atoms, 30 k-points, light settings) to 31 s (28 atoms, 12 k-points, light settings) on 16 vCPUs (Intel Xeon), summing to 9.1 min.", "r²SCAN+U+rVV10 single point, 5 runs (14 atoms, spin-polarised, light settings): from 23 s to 28 s (both of those: 15 k-points) on 4 vCPUs (Intel Xeon), summing to 2.1 min.", "r²SCAN+U+rVV10 relaxation, 15 runs (spin-polarised): from 10 s (14 atoms, 18 k-points, 2 steps) to 3.7 min (28 atoms, 12 k-points, 26 steps) on 16 vCPUs (Intel Xeon), summing to 17 min.", "r²SCAN+U+rVV10 single point with band energies, 3 runs (28 atoms, spin-polarised): from 39 s (12 k-points, bands at 13 k-points) to 2.9 min (54 k-points, bands at 74 k-points) on 16 vCPUs (Intel Xeon), summing to 5.1 min.", "r²SCAN+U+rVV10+SOC single point with band energies (28 atoms, 12 k-points, bands at 13 k-points): 1.9 min on 16 vCPUs (Intel Xeon).", "Together these used 9.1 vCPU-hours."]}}